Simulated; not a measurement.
{"material": "amorphous SiO₂/largely crystalline HfO₂ with an oxide layer of 75% La and 25% Tl", "family": "dipole layers between amorphous silica and largely crystalline hafnia", "design": {"dopant": "Tl", "codopant": "La", "share": 75}, "added_cations_1e14_per_cm2": {"La": 5.44, "Tl": 1.81}, "method": "Learned potentials made this structure. NEP89 quenched the two films, and PET-MAD relaxed them, and then, with every mass set to 25 u, melted the middle of the stack at 5000 K, held it at 3200 K for 4.5 ps, cooled it to 1400 K in 9 ps and then to 100 K, and relaxed it. r²SCAN at 500 eV (PAW, Γ point, dipole correction) then relaxed it for up to 12 steps, towards 0.12 eV/Å. Atoms tagged 0 stayed where the potentials put them, and those tagged 2 moved as one body. The undoped stacks' and crystalline oxides' values were calculated beforehand in the DFT code, with the same PAW files. A threshold shift is the vacuum step of a blank, which is the same stack with a layer of HfO₂, less this stack's.", "check_against_measurements": "This method missed its check: for six elements, differences between mean shifts were 0.32 V off, where 0.25 was allowed and predicting no change gives 0.44. That supports a large change's direction, and not its size. The other quantities are unchecked. No measured shift was compared for Tl.", "limits": "There is no silicon channel, gate metal or fixed charge, and the layer was put at the interface by hand. The potentials have no explicit long-range electrostatics. PET-MAD's energies favour large dipoles more than r²SCAN's do, so it probably exaggerates differences between layers. The slab's free faces can set its gap. The melt's height is fixed by an assumed volume for each oxide, which the added thickness mostly repeats.", "note": "This is one small glass. Its step scatters from glass to glass by 0.6 to 1.2 V, depending on the layer, so only the mean of many is a prediction. A state's shares are as the DFT code divides it among the atoms, and another division would give other shares.", "zero_of_the_shifts": "The blank only adds HfO₂ to HfO₂, which should shift nothing, yet its vacuum step lies 0.26 ± 0.05 V from that of the stack with no layer, for an unknown cause. So the zero of these shifts is unsure by about that much, and those from the blank were mostly more negative than the measured ones.", "threshold_shift_of_all_cells_V": {"mean": -0.825, "standard_error": 0.069, "cells": 127, "mean_from_the_stack_with_no_layer": -0.556}, "r2SCAN": {"vacuum_step_hafnia_less_silica_eV": -1.209, "slab_gap_eV": 3.636, "highest_filled_state_shares": {"Si": 0.01, "O": 0.62, "Hf": 0.01, "La": 0.05, "Tl": 0.32}, "lowest_empty_state_shares": {"Si": 0.03, "O": 0.36, "Hf": 0.01, "La": 0.13, "Tl": 0.48}, "threshold_shift_V": -0.196, "largest_force_left_eV_per_angstrom": 0.335, "dopants": {"La": {"effective_coordination_number": 5.4, "oxygen_bond_angstrom": 2.426, "share_of_its_oxygens_on_Si": 0.29, "share_of_its_oxygens_on_Hf": 0.71}, "Tl": {"effective_coordination_number": 2.54, "oxygen_bond_angstrom": 2.497, "share_of_its_oxygens_on_Si": 0.67, "share_of_its_oxygens_on_Hf": 0.17}}, "Si_O_Si_bridges": 44, "oxygens_on_one_Si": 8, "O_O_bonds": 0}, "structure_from_the_learned_potentials": {"cell_angstrom": [10.5, 10.5, 29.0], "elements": "Si O Si O O Si Si O Si O O O O Si O Si O O O O Si O Si O O Si Si Si O O O O Si O O Si O O O Si O O O Si O Si O O O O O O O Si Si O O O O O O O Si Si Si O Si O O Si O O O Hf O O O Hf Hf O Hf O O O O O O O O O O Hf O O O Hf O O O Hf O O O O O Hf O O O Hf O Hf O Hf Hf O Hf O O O O O Hf Hf O Hf Hf O O O Hf O Hf Hf O O Hf O O O Hf O Hf Hf O La La O O O O La O La Tl O La O O La O Tl", "tags": "000011000110111111111010000111101010110101001101010011001110000000001100122111212212122122211111112122112221221221221211122211112212211221222111111111111111111111", "positions_angstrom": [[4.75, 7.036, 8.424], [2.42, 5.132, 5.678], [0.911, 1.338, 5.943], [9.968, 1.146, 5.174], [8.295, 0.685, 11.803], [7.284, 5.609, 9.085], [4.015, 5.354, 6.056], [6.361, 6.863, 8.634], [9.177, 10.267, 5.607], [10.287, 8.004, 9.695], [5.597, 0.542, 11.647], [8.077, 5.046, 7.777], [1.82, 3.959, 12.237], [4.2, 0.663, 10.794], [6.262, 4.564, 9.871], [3.546, 3.385, 15.873], [3.036, 4.312, 9.975], [8.51, 7.412, 12.541], [4.519, 0.856, 9.219], [2.17, 8.775, 9.165], [1.719, 4.737, 9.128], [4.184, 5.686, 7.665], [3.013, 8.341, 10.476], [8.884, 2.545, 7.889], [4.571, 6.675, 5.268], [6.017, 2.934, 6.031], [1.333, 4.062, 6.272], [6.946, 1.296, 11.166], [2.208, 7.601, 11.65], [7.007, 5.251, 12.355], [3.498, 9.769, 11.104], [9.097, 10.41, 7.247], [0.274, 4.043, 11.618], [2.568, 8.235, 5.287], [3.338, 1.95, 11.314], [8.727, 3.839, 6.916], [0.287, 0.164, 12.169], [7.034, 1.211, 9.547], [7.56, 3.459, 5.826], [8.392, 5.991, 11.87], [10.188, 4.301, 6.278], [6.817, 2.795, 11.717], [1.618, 2.688, 5.437], [0.97, 7.788, 8.64], [1.586, 6.279, 8.747], [9.83, 1.091, 11.316], [4.386, 8.223, 7.364], [10.023, 2.626, 11.838], [6.209, 0.022, 7.283], [9.872, 0.888, 9.716], [0.701, 8.116, 7.105], [10.209, 9.089, 5.086], [0.44, 4.275, 10.027], [3.186, 3.572, 11.392], [6.171, 10.5, 5.653], [0.667, 1.459, 7.543], [8.348, 5.992, 10.238], [8.058, 0.764, 16.474], [4.222, 7.393, 9.915], [5.818, 1.536, 5.191], [7.659, 10.104, 5.077], [1.819, 3.884, 7.793], [4.148, 8.184, 5.741], [5.887, 1.155, 8.392], [1.2, 8.951, 5.801], [4.926, 4.071, 5.638], [9.696, 1.158, 8.133], [5.078, 9.391, 5.152], [9.831, 5.206, 12.25], [6.132, 4.226, 11.459], [1.77, 10.483, 5.813], [5.759, 2.565, 7.602], [7.62, 4.512, 16.51], [4.331, 2.474, 23.499], [0.331, 9.478, 21.91], [6.748, 4.28, 20.218], [4.577, 4.198, 11.994], [5.448, 9.485, 19.784], [6.997, 7.724, 22.396], [8.588, 7.608, 16.646], [4.334, 5.973, 23.498], [3.188, 0.725, 23.921], [9.558, 0.657, 19.917], [5.63, 7.722, 23.868], [4.744, 4.271, 15.212], [0.333, 5.976, 21.91], [5.581, 9.477, 21.912], [9.23, 2.727, 18.594], [0.378, 4.224, 23.865], [8.107, 2.474, 22.107], [8.109, 5.974, 22.105], [2.671, 4.264, 18.403], [6.739, 7.706, 20.287], [2.34, 4.443, 16.25], [4.317, 5.658, 17.82], [5.284, 6.048, 19.734], [6.658, 2.426, 18.33], [1.552, 0.672, 20.234], [8.437, 4.224, 23.918], [0.386, 6.178, 19.849], [5.578, 2.475, 21.912], [3.189, 7.725, 23.92], [1.488, 2.62, 18.242], [1.552, 7.763, 20.323], [0.328, 2.473, 21.908], [9.583, 2.473, 23.495], [3.187, 4.225, 23.923], [4.328, 7.848, 19.384], [5.629, 4.223, 23.868], [9.586, 9.473, 23.499], [6.762, 0.717, 20.259], [9.582, 5.973, 23.496], [0.381, 0.725, 23.867], [7.852, 4.166, 18.457], [1.746, 4.224, 22.394], [2.859, 9.475, 22.108], [10.345, 9.018, 16.304], [5.582, 5.974, 21.911], [9.566, 7.788, 20.008], [9.294, 5.631, 18.656], [1.274, 4.252, 20.23], [8.44, 0.726, 23.923], [4.333, 9.474, 23.497], [6.996, 0.724, 22.397], [6.714, 6.112, 18.297], [0.332, 9.47, 19.728], [8.138, 7.708, 18.628], [4.019, 2.942, 17.44], [2.856, 2.475, 22.11], [2.86, 5.973, 22.108], [5.313, 2.406, 19.767], [5.629, 0.726, 23.87], [1.746, 0.724, 22.393], [5.851, 5.469, 16.383], [9.13, 9.46, 14.753], [8.108, 9.475, 22.114], [1.748, 7.724, 22.394], [4.344, 0.664, 19.365], [8.439, 7.722, 23.922], [0.38, 7.726, 23.866], [6.995, 4.224, 22.394], [3.98, 9.577, 16.385], [8.07, 0.788, 18.475], [0.33, 2.275, 19.814], [9.362, 9.488, 18.157], [9.631, 1.479, 14.799], [7.038, 9.131, 15.622], [3.108, 2.017, 15.19], [5.68, 7.167, 15.532], [0.995, 7.511, 15.702], [1.493, 5.934, 18.192], [10.389, 5.329, 16.177], [4.15, 4.16, 19.884], [2.74, 0.733, 17.366], [2.829, 10.396, 14.066], [6.792, 9.397, 18.242], [10.472, 8.384, 11.924], [1.409, 9.215, 18.004], [0.766, 0.271, 15.858], [3.059, 7.668, 17.145], [10.14, 3.564, 15.066], [3.53, 6.423, 13.62]]}, "structure_after_r2SCAN": {"cell_angstrom": [10.5, 10.5, 29.0], "elements": "Si O Si O O Si Si O Si O O O O Si O Si O O O O Si O Si O O Si Si Si O O O O Si O O Si O O O Si O O O Si O Si O O O O O O O Si Si O O O O O O O Si Si Si O Si O O Si O O O Hf O O O Hf Hf O Hf O O O O O O O O O O Hf O O O Hf O O O Hf O O O O O Hf O O O Hf O Hf O Hf Hf O Hf O O O O O Hf Hf O Hf Hf O O O Hf O Hf Hf O O Hf O O O Hf O Hf Hf O La La O O O O La O La Tl O La O O La O Tl", "tags": "000011000110111111111010000111101010110101001101010011001110000000001100122111212212122122211111112122112221221221221211122211112212211221222111111111111111111111", "positions_angstrom": [[4.75, 7.036, 8.424], [2.42, 5.132, 5.678], [0.911, 1.338, 5.943], [9.968, 1.146, 5.174], [8.275, 0.579, 11.745], [7.286, 5.615, 9.095], [4.015, 5.354, 6.056], [6.361, 6.863, 8.634], [9.177, 10.267, 5.607], [10.258, 7.948, 9.644], [5.547, 0.665, 11.601], [8.077, 5.046, 7.777], [1.802, 3.973, 12.198], [4.144, 0.688, 10.752], [6.253, 4.561, 9.848], [5.212, 2.202, 15.64], [3.04, 4.347, 9.972], [8.463, 7.328, 12.702], [4.499, 0.859, 9.185], [2.153, 8.791, 9.176], [1.726, 4.758, 9.118], [4.184, 5.686, 7.665], [3.03, 8.355, 10.457], [8.884, 2.545, 7.889], [4.571, 6.675, 5.268], [6.017, 2.934, 6.031], [1.333, 4.062, 6.272], [6.967, 1.282, 11.131], [2.274, 7.558, 11.624], [6.932, 5.219, 12.36], [3.504, 9.77, 11.106], [9.097, 10.41, 7.247], [0.253, 3.997, 11.582], [2.568, 8.235, 5.287], [3.183, 1.91, 11.22], [8.727, 3.839, 6.916], [0.253, 0.065, 12.176], [7.047, 1.168, 9.515], [7.56, 3.459, 5.826], [8.334, 5.938, 11.934], [10.188, 4.301, 6.278], [6.983, 2.802, 11.616], [1.618, 2.688, 5.437], [0.97, 7.788, 8.64], [1.631, 6.296, 8.722], [9.81, 1.014, 11.302], [4.386, 8.223, 7.364], [10.062, 2.554, 11.735], [6.209, 0.022, 7.283], [9.886, 0.82, 9.699], [0.701, 8.116, 7.105], [10.209, 9.089, 5.086], [0.429, 4.33, 10.009], [3.15, 3.529, 11.351], [6.171, 10.5, 5.653], [0.667, 1.459, 7.543], [8.299, 6.026, 10.301], [9.651, -0.452, 16.168], [4.241, 7.417, 9.907], [5.818, 1.536, 5.191], [7.659, 10.104, 5.077], [1.819, 3.884, 7.793], [4.148, 8.184, 5.741], [5.887, 1.155, 8.392], [1.2, 8.951, 5.801], [4.926, 4.071, 5.638], [9.696, 1.158, 8.133], [5.078, 9.391, 5.152], [9.766, 5.115, 12.259], [6.152, 4.156, 11.421], [1.77, 10.483, 5.813], [5.759, 2.565, 7.602], [9.267, 3.371, 16.189], [5.933, 1.314, 23.165], [1.932, 8.318, 21.576], [8.355, 3.114, 19.882], [4.608, 3.981, 11.94], [7.051, 8.323, 19.464], [8.599, 6.564, 22.062], [10.216, 6.444, 16.295], [5.935, 4.813, 23.164], [4.79, -0.435, 23.586], [11.158, -0.518, 19.601], [7.232, 6.563, 23.534], [6.442, 3.001, 14.966], [1.935, 4.816, 21.576], [7.183, 8.317, 21.578], [10.839, 1.532, 18.237], [1.98, 3.064, 23.531], [9.709, 1.314, 21.773], [9.711, 4.815, 21.771], [4.268, 3.105, 18.118], [8.352, 6.547, 19.96], [4.014, 3.265, 15.997], [5.947, 4.457, 17.53], [6.911, 4.875, 19.419], [8.274, 1.263, 17.995], [3.153, -0.486, 19.879], [10.039, 3.065, 23.584], [1.998, 5.026, 19.522], [7.18, 1.316, 21.578], [4.791, 6.565, 23.586], [3.072, 1.466, 17.917], [3.156, 6.612, 19.996], [1.93, 1.313, 21.573], [11.184, 1.313, 23.161], [4.788, 3.065, 23.589], [5.947, 6.681, 19.047], [7.23, 3.063, 23.534], [11.187, 8.314, 23.164], [8.367, -0.453, 19.926], [11.184, 4.813, 23.161], [1.983, -0.434, 23.533], [9.476, 2.99, 18.122], [3.348, 3.065, 22.06], [4.461, 8.315, 21.774], [11.932, 7.919, 15.969], [7.183, 4.814, 21.577], [11.168, 6.625, 19.653], [10.932, 4.438, 18.33], [2.871, 3.092, 19.899], [10.041, -0.434, 23.588], [5.935, 8.315, 23.163], [8.598, -0.435, 22.063], [8.348, 4.936, 17.983], [1.942, 8.302, 19.391], [9.734, 6.552, 18.275], [5.642, 1.741, 17.23], [4.458, 1.315, 21.775], [4.462, 4.814, 21.774], [6.9, 1.259, 19.408], [7.231, -0.434, 23.535], [3.347, -0.436, 22.059], [7.456, 4.285, 16.083], [10.741, 8.307, 14.327], [9.71, 8.315, 21.78], [3.35, 6.564, 22.06], [5.947, -0.505, 19.068], [10.041, 6.562, 23.588], [1.982, 6.566, 23.532], [8.597, 3.064, 22.06], [5.702, 8.474, 16.132], [9.664, -0.387, 18.171], [1.92, 1.111, 19.485], [10.982, 8.336, 17.821], [11.214, 0.481, 14.637], [8.476, 7.953, 15.279], [4.725, 0.839, 14.972], [7.136, 6.059, 15.448], [2.6, 6.412, 15.382], [3.139, 4.813, 17.882], [11.979, 4.268, 15.913], [5.746, 3.009, 19.611], [4.311, -0.438, 17.124], [5.008, 9.376, 13.836], [8.408, 8.225, 17.93], [10.552, 8.222, 11.913], [3.022, 8.041, 17.66], [2.383, -0.883, 15.516], [4.755, 6.494, 16.816], [11.782, 2.551, 14.736], [3.803, 6.338, 13.234]]}, "run_times": ["melt and quench of 2 cells with the learned potential PET-MAD, 64 runs (162 atoms): 4,202 to 8,250 s each on 4 vCPUs (AMD EPYC).", "r²SCAN relaxation, 127 runs (162 atoms): 141 to 1,299 s each on 16 vCPUs (AMD EPYC, Intel Xeon).", "HSE06 single point, 4 runs (162 atoms): 503 to 770 s each on 16 vCPUs (AMD EPYC, Intel Xeon)."]}